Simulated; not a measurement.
{"formula": "Hf3NbZn4", "space_group": "P4/mmm", "property": "relaxed structure and formation energy", "method": {"name": "r²SCAN", "program": "dft", "known_error": "On alloys and other crystals with few anions or none in our tests, it missed measured formation enthalpies by 0.05 eV per atom and volumes by 1.5% on average. Its competing phases and elements may have used any of our builds. Put on one zero, their energies agreed within 0.13 meV per atom in nine of ten, but about one magnetic run in fifty ended in another state."}, "notes": ["A learned potential took the relaxation's first steps, and DFT finished it. No distortion of lower symmetry was looked for, except any that an order of spins or orbitals brings, so the crystal may be unstable against one.", "The values with spin–orbit coupling rest on a further run, with no atom moved and the spins started along c. All the others leave it out.", "The hull is built from a list of measured and predicted phases of these elements, in the same method. Most of those were relaxed by a learned potential and then loosely by DFT, which in a few left the potential's cell as it was.", "In our tests the cohesive energies of 22 transition metals missed by 0.4 eV per atom on average, and a compound carries its elements' errors in proportion.", "The states at the Fermi level are averaged over about 0.1 eV.", "A label such as Hf1 counts that element's sites, in the structure's order.", "The formation energy is relative to hcp Hf, bcc Nb and hcp Zn.", "Our list of phases has no other structure of this formula, so none was compared."], "caution": "Some of these results are doubtful; see the notes after them.", "structure": {"cell": {"a": 3.336, "c": 12.397}, "sites": [["Hf", "1a", 0, 0, 0], ["Hf", "2g", 0, 0, 0.2579], ["Nb", "1b", 0, 0, 0.5], ["Zn", "2h", 0.5, 0.5, 0.1296], ["Zn", "2h", 0.5, 0.5, 0.3834]], "relaxed_in": "r²SCAN", "before_relaxation": {"source": "a calculated one from the Alexandria database", "space_group": "P4/mmm", "cell": {"a": 3.375, "c": 12.364}, "sites": [["Hf", "1a", 0, 0, 0], ["Hf", "2g", 0, 0, 0.2597], ["Nb", "1b", 0, 0, 0.5], ["Zn", "2h", 0.5, 0.5, 0.1306], ["Zn", "2h", 0.5, 0.5, 0.3843]]}}, "values": {"formation_energy_eV_per_atom": -0.16, "energy_above_hull_meV_per_atom": 71, "cohesive_energy_eV_per_atom": 4.09, "band_gap_eV": 0.0, "states_at_fermi_level_per_eV_per_atom": 0.24, "unenhanced_sommerfeld_coefficient_mJ_per_K2_per_mol_of_atoms": 0.57, "density_g_per_cm3": 10.71, "volume_Å3_per_atom": 17.24, "magnetic_order": "antiferromagnetic", "kind_of_order_is_decided_in_this_method": true, "net_moment_μB_per_formula_unit": 0.0, "formation_energy_with_spin_orbit_eV_per_atom": -0.162, "band_gap_with_spin_orbit_eV": 0.0, "states_at_fermi_level_with_spin_orbit_per_eV_per_atom": 0.23, "dimensions_of_bonding": 3, "is_polar": false, "nearest_neighbours_Å": {"Nb–Zn": 2.77, "Hf–Zn": 2.83}, "neighbours": {"Hf1": "8 Zn at 2.85 Å and 6 Hf (2 at 3.20 and 4 at 3.34 Å)", "Hf2": "8 Zn (4 at 2.83 and 4 at 2.85 Å), 1 Nb at 3.00 Å and 5 Hf (1 at 3.20 and 4 at 3.34 Å)", "Nb": "8 Zn at 2.77 Å, 2 Hf at 3.00 Å and 4 Nb at 3.34 Å", "Zn1": "8 Hf at 2.85 Å and 6 Zn (1 at 3.15, 1 at 3.21 and 4 at 3.34 Å)", "Zn2": "4 Nb at 2.77 Å, 4 Hf at 2.83 Å and 2 Zn at 2.89 and 3.15 Å"}, "lowest_mixture_of_other_formulas": [{"formula": "Hf6Zn7", "space_group": "R-3m", "share_of_atoms": 0.542, "formation_energy_eV_per_atom": -0.256, "structure_is_from": "OQMD"}, {"formula": "Nb6Zn7", "space_group": "R-3m", "share_of_atoms": 0.271, "formation_energy_eV_per_atom": -0.204, "structure_is_from": "the Materials Project"}, {"formula": "Hf2Zn", "space_group": "I4/mmm", "share_of_atoms": 0.188, "formation_energy_eV_per_atom": -0.202, "structure_is_from": "the Materials Project"}], "energy_above_that_mixture_meV_per_atom": 71}, "notes_on_the_results": {"notes": ["Only some starts reach its moments, and DFT often gives such a metal moments that the real one lacks, so this one's may not be real.", "It has no gap, as the valence and conduction bands overlap, by at least 0.57 eV.", "With spin–orbit coupling it has no gap, as the valence and conduction bands overlap by at least 0.52 eV. Without it there is none, as they overlap by at least 0.57 eV. The two overlaps come from different k-points, so a change in them needn't all be the coupling's."]}, "run_times": {"relaxation_and_ground_state": ["The learned potential PET-MAD, first guess at the structure, which DFT may not use (8 atoms): 11 s on 4 vCPUs (Intel Xeon).", "r²SCAN single point, 11 runs: from 10 s (8 atoms, 256 k-points, light settings) to 26 s (16 atoms, 128 k-points, spin-polarised, light settings) on 4 vCPUs (AMD EPYC), summing to 3.1 min.", "r²SCAN single point, 5 runs (spin-polarised): from 13 s (16 atoms, 128 k-points, light settings) to 59 s (32 atoms, 256 k-points) on 16 vCPUs (AMD EPYC), summing to 2.2 min.", "r²SCAN relaxation (8 atoms, 256 k-points, 6 steps): 24 s on 4 vCPUs (AMD EPYC).", "r²SCAN relaxation, 2 runs (spin-polarised, 5 steps): 19 s (16 atoms, 128 k-points) and 52 s (32 atoms, 81 k-points) on 16 vCPUs (AMD EPYC).", "r²SCAN single point with band energies, 4 runs (16 atoms, 512 k-points, spin-polarised): from 23 s (bands at 18 k-points) to 68 s (bands at 271 k-points) on 16 vCPUs (AMD EPYC), summing to 2.6 min.", "r²SCAN single point with density of states (16 atoms, 72 k-points, 576-point k-mesh for the density of states, spin-polarised): 21 s on 16 vCPUs (AMD EPYC).", "r²SCAN+SOC single point with density of states (16 atoms, 72 k-points, 576-point k-mesh for the density of states): 70 s on 16 vCPUs (AMD EPYC).", "r²SCAN+SOC single point with band energies (16 atoms, 72 k-points, bands at 12 k-points): 57 s on 16 vCPUs (AMD EPYC).", "Together these used 2.5 vCPU-hours."]}}